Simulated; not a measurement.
{"formula": "LaHfTaIr2", "space_group": "I-4m2", "property": "Bader charges", "method": {"name": "r²SCAN, with Bader's analysis of the density", "program": "our DFT code", "known_error": "In our tests on over 100 crystals, our DFT code's and VASP's mean charges of an element differed by 0.01 e in the median, and by about 0.3 e at most, in perchlorates, where our DFT code's match a calculation with all the electrons."}, "notes": ["A Bader charge is not an oxidation state: in a salt it's usually smaller, and in an alloy it also counts how the atoms share the space.", "Our own script averages the atoms' charges, and gives any maximum of the density on a bond between two like atoms of a non-metal or metalloid to those atoms.", "Electrons between the atoms, as in an electride, count as an atom's unless the density has a maximum there.", "The values leave out spin–orbit coupling."], "values": {"mean_charges_e": {"La": 1.5, "Hf": 1.52, "Ta": 1.11, "Ir": -2.06}, "mean_basin_volumes_Å3": {"La": 22.2, "Hf": 14.3, "Ta": 16.5, "Ir": 27.8}}, "structure": {"cell": {"a": 4.496, "c": 10.759}, "sites": [["La", "2a", 0, 0, 0], ["Hf", "2c", 0, 0.5, 0.25], ["Ta", "2d", 0, 0.5, 0.75], ["Ir", "4e", 0, 0, 0.3758]], "relaxed_in": "r²SCAN", "starting_structure": "a calculated one from the Alexandria database"}, "ground_state": {"method": "r²SCAN", "program": "our DFT code", "energy_above_hull_meV_per_atom": 9, "magnetic_order": "none"}, "run_times": {"this_property": ["Our DFT code, r²SCAN single point with Bader charges (5 atoms, 864 k-points): 28 s on 4 vCPUs (AMD EPYC)."]}}